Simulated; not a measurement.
{"material": "amorphous SiO₂/largely crystalline HfO₂ with an oxide layer of 75% Ga and 25% Al", "family": "dipole layers between amorphous silica and largely crystalline hafnia", "design": {"dopant": "Al", "codopant": "Ga", "share": 75}, "added_cations_1e14_per_cm2": {"Al": 1.81, "Ga": 5.44}, "method": "Learned potentials made this structure. NEP89 quenched the two films, and PET-MAD relaxed them, and then, with every mass set to 25 u, melted the middle of the stack at 5000 K, held it at 3200 K for 4.5 ps, cooled it to 1400 K in 9 ps and then to 100 K, and relaxed it. r²SCAN at 500 eV (PAW, Γ point, dipole correction) then relaxed it for up to 12 steps, towards 0.12 eV/Å. Atoms tagged 0 stayed where the potentials put them, and those tagged 2 moved as one body. The undoped stacks' and crystalline oxides' values were calculated beforehand in the DFT code, with the same PAW files. A threshold shift is the vacuum step of a blank, which is the same stack with a layer of HfO₂, less this stack's.", "check_against_measurements": "This method missed its check: for six elements, differences between mean shifts were 0.32 V off, where 0.25 was allowed and predicting no change gives 0.44. That supports a large change's direction, and not its size. The other quantities are unchecked. Measured with Al alone, in other stacks: +40 mV for each 10¹⁴/cm² (Suarez-Segovia et al., IEEE Electron Device Letters), and +0.12 V for 0.56 nm of its oxide (Zheng et al., IEEE Transactions on Electron Devices, 2022). No measured shift was compared for Ga.", "limits": "There is no silicon channel, gate metal or fixed charge, and the layer was put at the interface by hand. The potentials have no explicit long-range electrostatics. PET-MAD's energies favour large dipoles more than r²SCAN's do, so it probably exaggerates differences between layers. The slab's free faces can set its gap. The melt's height is fixed by an assumed volume for each oxide, which the added thickness mostly repeats.", "note": "This is one small glass. Its step scatters from glass to glass by 0.6 to 1.2 V, depending on the layer, so only the mean of many is a prediction. A state's shares are as the DFT code divides it among the atoms, and another division would give other shares.", "zero_of_the_shifts": "The blank only adds HfO₂ to HfO₂, which should shift nothing, yet its vacuum step lies 0.26 ± 0.05 V from that of the stack with no layer, for an unknown cause. So the zero of these shifts is unsure by about that much, and those from the blank were mostly more negative than the measured ones.", "threshold_shift_of_all_cells_V": {"mean": 0.098, "standard_error": 0.073, "cells": 128, "mean_from_the_stack_with_no_layer": 0.363}, "r2SCAN": {"vacuum_step_hafnia_less_silica_eV": -0.991, "slab_gap_eV": 4.492, "highest_filled_state_shares": {"O": 0.95, "Si": 0.0, "Hf": 0.05, "Ga": 0.0, "Al": 0.0}, "lowest_empty_state_shares": {"O": 0.56, "Si": 0.03, "Hf": 0.19, "Ga": 0.21, "Al": 0.01}, "threshold_shift_V": -0.864, "largest_force_left_eV_per_angstrom": 0.057, "dopants": {"Al": {"effective_coordination_number": 4.3, "oxygen_bond_angstrom": 1.81, "share_of_its_oxygens_on_Si": 0.22, "share_of_its_oxygens_on_Hf": 0.78}, "Ga": {"effective_coordination_number": 4.26, "oxygen_bond_angstrom": 1.892, "share_of_its_oxygens_on_Si": 0.3, "share_of_its_oxygens_on_Hf": 0.65}}, "Si_O_Si_bridges": 42, "oxygens_on_one_Si": 12, "O_O_bonds": 0}, "structure_from_the_learned_potentials": {"cell_angstrom": [10.5, 10.5, 28.0], "elements": "O O O O O O O O O O Si O O Si O Si O Si Si Si O O Si O Si Si O O O O O O O O O Si Si Si Si O O O O Si Si Si Si O O O O O O Si O Si Si Si O Si Si O O O Si O O O O O O O Hf O O Hf O O O Hf Hf O Hf O Hf Hf Hf Hf O Hf O O Hf O O O Hf Hf Hf O O O O O O O O O O O O Hf Hf O Hf Hf O O O Hf O O Hf O O O O O Hf O O O O O O Hf O O Hf O O O O Hf O O Ga O Ga O Ga Ga Ga O O Ga Al O O O O Al O O", "tags": "00000010100110011001011100111000000101111111001101010010101110101011111111121122221111221121212211222221111222121122121111112121212212212211222211111111111111111111", "positions_angstrom": [[5.554, 1.892, 6.092], [6.562, 4.452, 5.584], [10.26, 9.547, 7.53], [0.335, 1.472, 8.648], [4.855, 10.169, 7.457], [3.696, 0.195, 5.116], [9.52, 4.677, 11.698], [0.95, 10.071, 5.203], [1.737, 8.322, 12.131], [6.982, 8.707, 7.558], [5.445, 3.518, 6.386], [4.149, 4.874, 16.775], [4.574, 0.802, 11.454], [2.313, 3.588, 6.02], [0.058, 5.784, 7.795], [3.477, 7.616, 9.462], [1.571, 5.173, 12.291], [0.138, 5.9, 6.181], [1.889, 1.726, 8.252], [4.689, 5.236, 15.255], [4.656, 7.613, 8.362], [2.279, 6.797, 8.76], [9.709, 0.307, 13.741], [7.892, 3.856, 9.735], [2.177, 0.62, 5.576], [10.296, 10.442, 8.858], [7.28, 3.602, 12.452], [2.986, 9.096, 9.902], [9.173, 2.204, 11.206], [8.821, 9.131, 5.499], [3.919, 3.954, 5.928], [5.776, 3.847, 7.976], [0.394, 7.495, 5.831], [2.238, 0.575, 7.184], [6.264, 9.827, 5.316], [5.797, 10.193, 11.318], [7.304, 8.705, 5.944], [3.109, 1.376, 11.085], [1.041, 5.831, 9.14], [10.099, 6.864, 13.035], [8.835, 0.144, 9.546], [6.164, 5.674, 9.89], [4.168, 4.676, 11.307], [2.583, 4.348, 11.31], [7.601, 5.665, 6.026], [6.919, 4.729, 8.78], [8.658, 0.692, 11.057], [5.882, 9.156, 12.552], [7.612, 5.646, 7.649], [4.107, 7.074, 10.829], [9.173, 5.46, 5.58], [9.554, 10.39, 12.176], [2.057, 3.175, 7.567], [10.387, 9.056, 5.987], [0.533, 9.528, 9.954], [5.102, 0.3, 5.972], [5.201, 5.931, 11.166], [5.566, 8.991, 8.322], [1.803, 4.506, 9.856], [1.775, 9.4, 10.954], [8.391, 3.617, 11.289], [7.103, 7.134, 5.489], [6.096, 1.566, 17.12], [1.957, 2.213, 5.154], [0.104, 5.827, 11.872], [1.336, 4.87, 5.67], [5.784, 9.481, 9.854], [5.983, 6.36, 12.51], [2.843, 2.785, 11.91], [0.215, 6.487, 10.377], [2.902, 1.665, 9.513], [7.102, 0.631, 11.414], [4.702, 3.015, 17.765], [1.006, 3.084, 16.03], [8.157, 6.61, 19.131], [1.187, 7.153, 21.352], [10.098, 8.893, 17.358], [9.631, 3.653, 18.064], [8.187, 5.787, 22.828], [9.937, 4.488, 22.456], [4.69, 1.904, 21.355], [4.69, 5.784, 22.824], [10.109, 5.55, 18.7], [8.117, 1.57, 19.027], [2.92, 5.788, 18.697], [6.199, 7.737, 13.945], [6.435, 9.737, 22.454], [6.44, 4.491, 22.455], [3.046, 1.45, 14.366], [6.561, 0.196, 18.705], [6.436, 8.264, 21.062], [1.208, 1.737, 19.269], [1.186, 1.902, 21.356], [1.447, 4.421, 18.398], [1.186, 8.593, 22.877], [8.185, 0.535, 22.831], [1.607, 1.058, 15.564], [10.116, 10.463, 18.773], [9.935, 9.738, 22.455], [2.938, 3.014, 21.07], [9.937, 3.014, 21.068], [8.184, 8.594, 22.874], [4.691, 3.344, 22.881], [2.831, 7.332, 17.255], [8.208, 9.391, 19.09], [4.608, 6.972, 19.227], [4.702, 1.611, 19.267], [4.684, 0.535, 22.826], [9.937, 8.264, 21.065], [2.937, 8.265, 21.064], [2.972, 1.899, 17.261], [8.187, 7.152, 21.349], [4.586, 8.288, 16.846], [7.958, 7.579, 14.994], [4.686, 7.153, 21.35], [2.938, 4.488, 22.457], [1.388, 9.631, 19.033], [1.188, 5.783, 22.825], [7.278, 9.869, 16.921], [6.195, 5.751, 18.801], [1.134, 6.793, 19.22], [6.663, 4.004, 17.933], [8.234, 8.075, 17.445], [0.063, 1.113, 17.18], [8.188, 3.345, 22.881], [6.272, 7.252, 17.338], [9.934, 5.735, 20.869], [5.401, 9.351, 15.24], [8.187, 1.902, 21.356], [4.68, 9.714, 18.279], [1.186, 3.342, 22.884], [2.93, 0.486, 20.87], [8.241, 0.138, 14.377], [2.937, 5.737, 20.87], [9.933, 0.486, 20.871], [2.896, 0.365, 18.681], [4.687, 8.592, 22.878], [6.434, 0.486, 20.87], [6.598, 0.554, 15.36], [4.624, 6.892, 15.056], [1.184, 0.534, 22.829], [6.439, 5.736, 20.867], [6.44, 3.015, 21.067], [2.936, 9.74, 22.455], [3.903, 4.311, 14.2], [0.43, 9.891, 14.37], [8.031, 2.825, 17.614], [2.409, 9.872, 16.557], [0.807, 8.199, 13.65], [5.774, 2.176, 14.308], [7.228, 3.697, 14.286], [1.291, 8.354, 16.82], [9.895, 3.164, 15.195], [0.749, 7.346, 15.273], [10.418, 1.73, 14.118], [9.479, 6.435, 15.019], [0.792, 2.806, 17.839], [4.482, 4.408, 19.178], [9.457, 6.354, 16.976], [8.145, 2.553, 15.732], [9.098, 4.667, 14.561], [4.125, 2.646, 13.81], [2.001, 0.357, 11.623], [6.286, 4.975, 15.146]]}, "structure_after_r2SCAN": {"cell_angstrom": [10.5, 10.5, 28.0], "elements": "O O O O O O O O O O Si O O Si O Si O Si Si Si O O Si O Si Si O O O O O O O O O Si Si Si Si O O O O Si Si Si Si O O O O O O Si O Si Si Si O Si Si O O O Si O O O O O O O Hf O O Hf O O O Hf Hf O Hf O Hf Hf Hf Hf O Hf O O Hf O O O Hf Hf Hf O O O O O O O O O O O O Hf Hf O Hf Hf O O O Hf O O Hf O O O O O Hf O O O O O O Hf O O Hf O O O O Hf O O Ga O Ga O Ga Ga Ga O O Ga Al O O O O Al O O", "tags": "00000010100110011001011100111000000101111111001101010010101110101011111111121122221111221121212211222221111222121122121111112121212212212211222211111111111111111111", "positions_angstrom": [[5.554, 1.892, 6.092], [6.562, 4.452, 5.584], [10.26, 9.547, 7.53], [0.335, 1.472, 8.648], [4.855, 10.169, 7.457], [3.696, 0.195, 5.116], [9.487, 4.586, 11.647], [0.95, 10.071, 5.203], [1.641, 8.335, 12.176], [6.982, 8.707, 7.558], [5.445, 3.518, 6.386], [3.75, 4.897, 16.575], [4.434, 0.738, 11.446], [2.313, 3.588, 6.02], [0.058, 5.784, 7.795], [3.44, 7.622, 9.428], [1.488, 5.172, 12.247], [0.138, 5.9, 6.181], [1.889, 1.726, 8.252], [4.28, 5.236, 15.045], [4.656, 7.613, 8.362], [2.244, 6.807, 8.724], [9.342, 0.22, 13.589], [7.918, 3.833, 9.654], [2.177, 0.62, 5.576], [10.296, 10.442, 8.858], [7.119, 3.591, 12.267], [2.919, 9.075, 9.924], [9.098, 2.148, 11.156], [8.821, 9.131, 5.499], [3.919, 3.954, 5.928], [5.776, 3.847, 7.976], [0.394, 7.495, 5.831], [2.238, 0.575, 7.184], [6.264, 9.827, 5.316], [5.706, 10.22, 11.265], [7.304, 8.705, 5.944], [3.007, 1.34, 11.053], [1.021, 5.834, 9.122], [9.918, 6.827, 12.914], [8.783, 0.16, 9.419], [6.144, 5.655, 9.874], [4.109, 4.623, 11.253], [2.516, 4.354, 11.284], [7.601, 5.665, 6.026], [6.919, 4.729, 8.78], [8.515, 0.675, 10.92], [5.826, 9.199, 12.494], [7.612, 5.646, 7.649], [4.025, 7.022, 10.787], [9.173, 5.46, 5.58], [9.271, 10.255, 12.034], [2.057, 3.175, 7.567], [10.387, 9.056, 5.987], [0.45, 9.474, 9.955], [5.102, 0.3, 5.972], [5.131, 5.885, 11.103], [5.566, 8.991, 8.322], [1.769, 4.502, 9.823], [1.688, 9.367, 10.962], [8.329, 3.568, 11.22], [7.103, 7.134, 5.489], [5.599, 1.5, 16.814], [1.957, 2.213, 5.154], [0.007, 5.785, 11.809], [1.336, 4.87, 5.67], [5.733, 9.447, 9.848], [5.879, 6.334, 12.446], [2.76, 2.765, 11.881], [0.159, 6.47, 10.338], [2.904, 1.675, 9.494], [6.948, 0.736, 11.229], [4.211, 2.935, 17.506], [0.59, 3.049, 15.76], [7.62, 6.502, 18.836], [0.648, 7.028, 21.038], [9.537, 8.879, 17.062], [9.147, 3.554, 17.743], [7.647, 5.662, 22.514], [9.398, 4.363, 22.142], [4.15, 1.779, 21.041], [4.15, 5.659, 22.51], [9.602, 5.429, 18.43], [7.641, 1.468, 18.712], [2.422, 5.684, 18.399], [5.894, 7.725, 13.851], [5.896, 9.612, 22.14], [5.9, 4.366, 22.141], [2.718, 1.394, 14.218], [6.052, 0.096, 18.403], [5.896, 8.139, 20.748], [0.656, 1.596, 18.966], [0.647, 1.777, 21.042], [0.946, 4.316, 18.15], [0.646, 8.468, 22.563], [7.646, 0.41, 22.517], [1.196, 1.016, 15.317], [9.55, 10.429, 18.443], [9.396, 9.613, 22.141], [2.399, 2.888, 20.756], [9.398, 2.889, 20.754], [7.645, 8.468, 22.56], [4.151, 3.219, 22.567], [2.361, 7.269, 17.026], [7.658, 9.308, 18.822], [4.095, 6.864, 18.941], [4.192, 1.514, 18.962], [4.144, 0.41, 22.513], [9.398, 8.139, 20.751], [2.398, 8.14, 20.751], [2.439, 1.862, 17.042], [7.647, 7.027, 21.035], [4.053, 8.26, 16.561], [7.629, 7.563, 14.855], [4.147, 7.027, 21.036], [2.399, 4.363, 22.143], [0.859, 9.498, 18.625], [0.648, 5.658, 22.511], [6.822, 9.836, 16.632], [5.677, 5.673, 18.474], [0.612, 6.712, 18.89], [6.169, 3.896, 17.68], [7.73, 7.991, 17.161], [-0.425, 1.06, 16.855], [7.649, 3.22, 22.567], [5.756, 7.22, 17.039], [9.395, 5.61, 20.555], [4.938, 9.327, 14.997], [7.648, 1.776, 21.042], [4.194, 9.63, 18.037], [0.647, 3.217, 22.57], [2.39, 0.361, 20.556], [7.866, 0.063, 14.183], [2.398, 5.612, 20.556], [9.393, 0.361, 20.557], [2.403, 0.276, 18.377], [4.147, 8.467, 22.564], [5.895, 0.361, 20.556], [6.165, 0.511, 15.069], [4.184, 6.87, 14.797], [0.645, 0.408, 22.515], [5.899, 5.611, 20.553], [5.9, 2.89, 20.753], [2.396, 9.614, 22.141], [3.479, 4.281, 14.042], [0.084, 9.857, 14.237], [7.539, 2.741, 17.318], [2.015, 9.818, 16.341], [0.574, 8.16, 13.61], [5.397, 2.191, 14.022], [6.828, 3.684, 14.073], [0.815, 8.351, 16.843], [9.471, 3.119, 14.951], [0.363, 7.326, 15.214], [10.017, 1.673, 13.893], [9.166, 6.4, 14.848], [0.322, 2.718, 17.546], [3.974, 4.292, 18.922], [8.982, 6.287, 16.754], [7.702, 2.503, 15.449], [8.702, 4.661, 14.389], [3.725, 2.633, 13.613], [1.85, 0.369, 11.552], [5.874, 4.964, 14.937]]}, "run_times": ["melt and quench of 2 cells with the learned potential PET-MAD, 64 runs (164 atoms): 2,758 to 4,999 s each on 4 vCPUs (AMD EPYC, Intel Xeon).", "r²SCAN relaxation, 128 runs (164 atoms): 114 to 558 s each on 16 vCPUs (AMD EPYC, Intel Xeon).", "HSE06 single point, 4 runs (164 atoms): 427 to 525 s each on 16 vCPUs (AMD EPYC)."]}